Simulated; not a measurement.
{"what": "Modifying a surface, as before an etch: H replaced by I, on diamond(100)-(2×1), with one H on each dimer atom", "coverage": "8 exchanges in the cell, which is 7.9 per nm², or 1/2 for each (1×1) cell of the unreconstructed face", "series": "The coverage changes, through 1, 4, 8 and 12 in the cell.", "method": "Plane-wave PAW DFT in our DFT code, with a smooth cutoff centred on 570 eV, a Γ-centred 3×3 mesh, a dipole correction, and Gaussian smearing of 0.02 eV, extrapolated to zero. Slabs and gases were relaxed in r²SCAN+rVV10. RPBE, rev-vdW-DF2 and HSE06 are single points on the r²SCAN+rVV10 structures and lattice, and of those only rev-vdW-DF2 has dispersion. The cell keeps the untreated lattice, so a modified layer can be strained. Energies have no zero-point, thermal or spin–orbit terms, and none is a barrier. Each slab's energy had a search for lower electronic states, spin-polarised ones included (a lighter one in HSE06). Each gas is the lowest of a few shapes, in each functional's own lowest spin, which needn't be the measured ground state.", "starting_surface": "C₁₂₈H₃₂, over 101.2 Å². The slab was cut from the bulk crystal, with 8 atomic layers and a back of H-ended dimers. The lowest 3 layers and their H are held.", "search": "Basin hopping with short anneals, on the learned potentials PET-MAD-XS and PET-MAD-S (1.6), which have no spin, tried 13,534 structures, with the added atoms on the surface, in its bonds and beneath it. The lowest structures at a lower coverage (repeated at other sites), at a neighbouring coverage (after a further search) and with other added elements were also tried here, first on a learned potential. The surface's own atoms could move, but none was added or lost beyond the exchange, which fixes only the net composition. A structure didn't count if a molecule had come off (but for a hydride that hydrogen bonds hold), if two like added atoms had bonded, if one lay among the held atoms, or if it stood over 6 Å above the starting top. DFT calculated 3 of them and relaxed 2, with PET-MAD-S choosing the optimiser's steps. The lowest in this cell needn't be the real surface's form, nor one that it can reach.", "known_errors": "This kind's check against measurements passed for structures, and missed for energies and levels. In r²SCAN+rVV10, 25 bond lengths of adatoms on metals, Si and Ge were off by a mean 1.3% (0.03 Å), and the commonest site was right in all 30 layers, though for I on Ni(100) the lowest structure was a rebuilt one, and not the measured overlayer. It overbound H, O, Cl and I on metals by a mean 12% of the bond to the free atom (0.41 eV in 14 cases, against a mark of 8%), and by 28% in the four with a halogen. On those 14, rev-vdW-DF2 erred by 12% and RPBE by 5%. They take the lowest calculated coverage, which can be below the measured one. In r²SCAN+rVV10, eight changes of a work function, ionisation energy or electron affinity were off by a mean 38% (0.51 eV, against a mark of 25%), and 11 of 12 measured signs were right. The largest error was 87% (2.6 eV), for O on diamond, where the search found a rebuilt layer that the real surface needn't have. No binding energy was checked on a semiconductor. Against nine measured enthalpies of reactions among main-group gases, the bare electronic energies were off by a mean 2% (0.16 eV) in r²SCAN+rVV10, 8% in RPBE, 5% in rev-vdW-DF2 and 2% in HSE06. Against four of tungsten's fluorides, which also lack spin–orbit coupling, r²SCAN+rVV10 overbound by a mean 7% (0.9 eV). Removal energies haven't been checked against measurements, and aren't etch rates. They can jump by several eV between coverages, with how well the hole heals. Of about 1,600 whose remaining atoms another calculation also reached, a fifth were over 10% lower with the rest in its lowest known form. RPBE's removal energies can be far below the others'. In one test each on Si, TiN and HfO₂, relaxing the slabs in RPBE at its own volume raised them by 1, 5 and 19% (up to 0.65 eV), which closed under a fifth of that difference. A second search, twice as hard and from another seed, ended over 0.05 eV a cell above or below the first in 3 of 78 plain overlayers, and in 33 of 76 rebuilt layers. Those 33 differed by a median 3% of the mean reaction energy (0.04 eV), and four by over 10%. On the same structures and one k-point, VASP differed from our DFT code by a mean 0.7% in both 173 reaction energies (0.01 eV) and 100 removal energies (0.03 eV).", "lowest_structure_in_r²SCAN+rVV10": "The added atoms lie on the surface, and break none of its back bonds.", "reaction_energies_eV (negative is downhill)": [{"reaction": "H(surface) + HI(g) → I(surface) + H₂(g)", "mean_from_the_starting_surface": {"r²SCAN+rVV10": 1.12, "RPBE": 1.74, "rev-vdW-DF2": 1.05, "HSE06": 1.53}, "methods_on_its_sign": "they agree", "mean_from_4_to_8_in_the_cell": {"r²SCAN+rVV10": 1.71, "RPBE": 2.43, "rev-vdW-DF2": 1.62, "HSE06": 2.13}}, {"reaction": "H(surface) + 1/2 I₂(g) → I(surface) + 1/2 H₂(g)", "mean_from_the_starting_surface": {"r²SCAN+rVV10": 1.07, "RPBE": 1.7, "rev-vdW-DF2": 1.04, "HSE06": 1.46}, "methods_on_its_sign": "they agree"}], "taking_off_an_atom": {"about": "The energy to take one atom of the surface into the gas, alone or with ligands from within 5 Å. PET-MAD-S ranked up to 12 unlike atoms that have enough within that reach, mostly with only their own and the nearest others, and DFT relaxed what the easiest of those left behind. That had no further search, so each value is an upper bound on its reaction's energy in this cell. A lone atom was taken from a modified site. Bonds and moves are net changes, since a like atom can drop into the hole. Only these products were tried.", "from_this_surface": [{"leaves_as": "CI(g)", "its_unpaired_electrons_in_r²SCAN+rVV10": 1, "energy_eV": {"r²SCAN+rVV10": 7.93, "RPBE": 6.24, "rev-vdW-DF2": 7.85, "HSE06": 8.04}, "methods_on_the_sign": "they agree", "bonds_cut": {"C–C": 3}, "its_ligands": "It had 1 of its 1 ligand already.", "atoms_tried": 4, "largest_move_of_the_rest_Å": 0.59}, {"leaves_as": "CI₂(g)", "its_unpaired_electrons_in_r²SCAN+rVV10": 0, "energy_eV": {"r²SCAN+rVV10": 6.51, "RPBE": 4.14, "rev-vdW-DF2": 6.52, "HSE06": 6.31}, "methods_on_the_sign": "they agree", "bonds_cut": {"C–C": 3, "C–H": 1, "C–I": 2}, "net_bonds_gained_by_the_rest": {"C–H": 1}, "its_ligands": "It had none of its 2 ligands, and took 2 from other atoms.", "atoms_tried": 4, "largest_move_of_the_rest_Å": 2.4}, {"leaves_as": "CI₄(g)", "its_unpaired_electrons_in_r²SCAN+rVV10": 0, "energy_eV": {"r²SCAN+rVV10": 7.28, "RPBE": 3.83, "rev-vdW-DF2": 7.49, "HSE06": 6.58}, "methods_on_the_sign": "they agree", "bonds_cut": {"C–C": 3, "C–I": 3}, "its_ligands": "It had 1 of its 4 ligands, and took 3 from other atoms.", "atoms_tried": 3, "largest_move_of_the_rest_Å": 0.64}], "from_the_starting_surface": [{"leaves_as": "CH(g)", "its_unpaired_electrons_in_r²SCAN+rVV10": 1, "energy_eV": {"r²SCAN+rVV10": 10.74, "RPBE": 10.02, "rev-vdW-DF2": 10.79, "HSE06": 11.13}, "methods_on_the_sign": "they agree", "bonds_cut": {"C–C": 3}, "its_ligands": "It had 1 of its 1 ligand already.", "atoms_tried": 3, "largest_move_of_the_rest_Å": 0.38}]}, "the_modified_layer": {"about": "All in r²SCAN+rVV10, as means over each group. For the surface's own atoms, two numbers are the values before and after the modification. Bonds are judged by distance. A back bond joins two of the starting surface's atoms, other than H and terminal groups, and counts as broken once it's 25% longer or another atom has gone into it. ICOHP (more negative for a stronger covalent bond, and not a bond energy) and the bond order ICOBI come from our DFT code's own, still provisional projection, and compare only between bonds of the same elements. Bader's charges are left out where their basins are in doubt. Löwdin's depend on the projection, and show only trends.", "added_atoms": [{"atoms": "8 I, bonded to 1 C", "height_over_those_Å": 2.11, "Bader_charge_e": 0.05, "Löwdin_charge_e": 0.09, "I–C": {"length_Å": 2.173, "ICOHP_eV": -5.3, "ICOBI": 0.92}}], "lowest_and_highest_added_atom_over_the_starting_top_Å": [1.07, 1.11], "mean_distance_to_the_nearest_like_added_atom_Å": {"I": 3.5}, "the_surface's_atoms": [{"atoms": "8 C, bonded to 1 I of the added atoms", "rise_Å": 0.01, "Bader_charge_e": [0.01, -0.16], "change_of_Löwdin_charge_e": 0.06, "back_bonds_an_atom": {"before": 3.0, "kept": 3.0}, "kept_back_bonds": {"to": "C", "length_Å": [1.566, 1.568], "ICOHP_eV": [-10.07, -10.12], "ICOBI": [0.961, 0.955]}}], "broken_back_bonds_in_the_cell": 0}, "levels_eV": {"about": "The edges are the highest filled and lowest empty levels on the mesh, from the vacuum over the top face. The whole slab's are often states of its untreated back, so the upper half's take only levels with a third or more of their weight above about the starting slab's middle, and can jump by 1 eV or more as a level crosses that share. They are a thin slab's, which may be surface states, and aren't the bulk's ionisation energy or electron affinity.", "edges": {"r²SCAN+rVV10": {"before": {"whole_slab": [-4.39, -0.44], "upper_half": [-4.39, -0.44]}, "after": {"whole_slab": [-4.23, -2.55], "upper_half": [-4.23, -2.55]}}, "HSE06": {"before": {"whole_slab": [-4.87, -0.55], "upper_half": [-4.87, -0.55]}, "after": {"whole_slab": [-4.55, -2.25], "upper_half": [-4.55, -2.19]}}}, "rise_of_the_vacuum_level_over_the_held_atoms'_potential": {"r²SCAN+rVV10": 1.72, "RPBE": 1.6, "rev-vdW-DF2": 1.55, "HSE06": 1.7}}, "other_structures": {"others_that_r²SCAN+rVV10_relaxed_to_within_0.01_to_0.2_eV_a_cell": 0}, "structure": {"about": "Relaxed in r²SCAN+rVV10, in Cartesian Å, and without its 80 deepest atoms.", "cell": [[10.062, 0.0, 0.0], [0.0, 10.062, 0.0], [0.0, 0.0, 28.0]], "added": ["I 7.55 3.81 11.24", "I 7.55 8.84 11.24", "I 2.52 3.81 11.24", "I 2.52 8.84 11.24", "I 5.03 6.24 11.21", "I 5.03 1.21 11.21", "I 0.00 1.21 11.21", "I 0.00 6.24 11.21"], "others": ["H 5.03 3.79 10.09", "H 5.03 8.82 10.09", "H 0.00 3.79 10.09", "H 0.00 8.82 10.09", "H 7.55 6.28 10.06", "H 2.52 6.28 10.06", "H 7.55 1.25 10.06", "H 2.52 1.25 10.06", "C 7.55 3.31 9.13", "C 2.52 3.31 9.13", "C 7.55 8.34 9.13", "C 2.52 8.34 9.13", "C 5.03 6.79 9.11", "C 0.00 6.79 9.11", "C 5.03 1.76 9.11", "C 0.00 1.76 9.11", "C 5.03 8.39 9.09", "C 5.03 3.36 9.09", "C 0.00 8.39 9.09", "C 0.00 3.36 9.09", "C 7.55 6.73 9.07", "C 7.55 1.70 9.07", "C 2.52 1.70 9.07", "C 2.52 6.73 9.07", "C 6.29 3.71 8.32", "C 3.77 3.71 8.32", "C 6.29 8.74 8.32", "C 8.80 3.71 8.32", "C 3.77 8.74 8.32", "C 1.26 3.71 8.32", "C 8.80 8.74 8.32", "C 1.26 8.74 8.32", "C 6.29 6.40 8.29", "C 3.77 6.40 8.29", "C 8.80 6.40 8.29", "C 6.29 1.36 8.29", "C 8.80 1.36 8.29", "C 1.26 6.40 8.29", "C 1.26 1.36 8.29", "C 3.77 1.36 8.29", "C 6.29 5.04 7.50", "C 3.77 5.04 7.50", "C 8.80 5.04 7.49", "C 1.26 5.04 7.49", "C 6.29 0.01 7.49", "C 3.77 0.01 7.49", "C 8.80 0.01 7.49", "C 1.26 0.01 7.49", "C 6.29 7.59 7.31", "C 6.29 2.56 7.31", "C 3.77 7.59 7.31", "C 3.77 2.56 7.31", "C 8.80 7.59 7.31", "C 8.80 2.56 7.31", "C 1.26 7.59 7.31", "C 1.26 2.56 7.31", "C 5.03 5.04 6.57", "C 7.55 5.04 6.57", "C 2.52 5.04 6.57", "C 5.03 0.01 6.57", "C 7.55 0.01 6.57", "C 0.00 5.04 6.57", "C 2.52 0.01 6.57", "C 0.00 0.01 6.57", "C 5.03 7.59 6.46", "C 5.03 2.56 6.46", "C 0.00 7.59 6.46", "C 0.00 2.56 6.46", "C 7.55 7.58 6.46", "C 7.55 2.55 6.46", "C 2.52 7.58 6.46", "C 2.52 2.55 6.46"]}, "run_times": ["r²SCAN+rVV10 relaxation of the starting surface in our DFT code, with other functionals' single points (160 atoms): 915 s on 16 vCPUs (Intel Xeon).", "r²SCAN+rVV10 relaxations of a gas in our DFT code, with other functionals' single points, 7 runs (2 to 5 atoms): 29 to 1,543 s each on 8 vCPUs (AMD EPYC, AMD EPYC 9755, Intel Xeon).", "relaxations with the treatment undone, on the learned potential PET-MAD-S (1.6): 269 s on 16 vCPUs (AMD EPYC 9755).", "r²SCAN+rVV10 relaxations of the surfaces that products leave behind, in our DFT code, with other functionals' single points, 3 runs (155 to 158 atoms): 4,517 to 8,064 s each on 16 vCPUs (AMD EPYC, AMD EPYC 9755, Intel Xeon).", "HSE06 single points in our DFT code, from r²SCAN+rVV10's states, 3 runs (155 to 158 atoms): 63 to 184 s each on one H100.", "a look for atoms to remove, on the learned potential PET-MAD-S (1.6): 74 s on 16 vCPUs (Intel Xeon).", "basin hopping on the learned potentials PET-MAD-XS and PET-MAD-S (1.6), 3 runs (160 atoms): 4,934 to 6,075 s each on 16 vCPUs (AMD EPYC, Intel Xeon).", "r²SCAN+rVV10 relaxations of a coverage's candidates in our DFT code, with other functionals' single points (160 atoms): 1,642 s on 16 vCPUs (Intel Xeon).", "relaxations with a learned potential, and not DFT (160 atoms): 2 s on one shared H100."]}